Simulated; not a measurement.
{"series": "AlN with 2 X on cation sites and 2 Y on cation sites, in a cell of 48 formula units, stress-free", "what_changes": "the element X", "about": "These values are gathered from the members' own records, and the series may have further members that aren't given here. A pair of members is compared in the methods that have both. The methods disagree on it if two put it in opposite orders, each by more than any stated margin, and it's otherwise too close to tell if one is within that margin. Signs are counted likewise. A percentage is null where the mean size is within the margin. Agreement between methods doesn't show that they're right.", "quantities": [{"quantity": "the rock salt phase's energy over the wurtzite phase's, in meV per formula unit", "methods_and_checks": ["DFT, from structures that the learned potential PET-MAD proposed. Each semilocal functional has its own relaxations, and any other method is a single point on those of r²SCAN+rVV10. Rock salt's cations are always quasi-random. The nearest checks against measurements follow, for r²SCAN+rVV10. The dopant's share past which rock salt is lower than wurtzite, against where it first appears in films: 33% off on 4 values (mark 25%). This missed our marks. It's 49% against 35 to 40% in AlScN, 37% against 58% in ZnMgO, and 19% against 30% in AlCrN."], "members": [{"member": "B", "r²SCAN+rVV10": 352.9, "r²SCAN": 389.5, "PBEsol": 263.9, "LDA": 256.3, "HSE06": 344.3}, {"member": "In", "r²SCAN+rVV10": 366.2, "r²SCAN": 408.5, "PBEsol": 272.2, "LDA": 263.0, "HSE06": 361.3}, {"member": "Ga", "r²SCAN+rVV10": 355.4, "r²SCAN": 397.6, "PBEsol": 259.8, "LDA": 249.6, "HSE06": 348.1}], "agreement": {"margin": 2.0, "all methods": {"on_each_member's_sign": {"agree": 3, "disagree": 0}, "on_each_pair's_order": {"agree": 2, "disagree": 1}}, "r²SCAN against r²SCAN+rVV10": {"on_each_member's_sign": {"agree": 3, "disagree": 0}, "on_each_pair's_order": {"agree": 3, "disagree": 0}, "mean_difference": 40.4, "mean_absolute_difference_as_percent_of_the_mean_size": 11.3, "mean_absolute_difference_in_changes_between_members_as_percent_of_their_mean_size": 42.9}, "PBEsol against r²SCAN+rVV10": {"on_each_member's_sign": {"agree": 3, "disagree": 0}, "on_each_pair's_order": {"agree": 2, "disagree": 1}, "mean_difference": -92.9, "mean_absolute_difference_as_percent_of_the_mean_size": 25.9, "mean_absolute_difference_in_changes_between_members_as_percent_of_their_mean_size": 49.6}, "LDA against r²SCAN+rVV10": {"on_each_member's_sign": {"agree": 3, "disagree": 0}, "on_each_pair's_order": {"agree": 2, "disagree": 1}, "mean_difference": -102.0, "mean_absolute_difference_as_percent_of_the_mean_size": 28.4, "mean_absolute_difference_in_changes_between_members_as_percent_of_their_mean_size": 69.2}, "HSE06 against r²SCAN+rVV10": {"on_each_member's_sign": {"agree": 3, "disagree": 0}, "on_each_pair's_order": {"agree": 3, "disagree": 0}, "mean_difference": -6.93, "mean_absolute_difference_as_percent_of_the_mean_size": 1.9, "mean_absolute_difference_in_changes_between_members_as_percent_of_their_mean_size": 27.8}}}, {"quantity": "the wurtzite phase's gap, in eV", "methods_and_checks": ["DFT, from structures that the learned potential PET-MAD proposed. Each semilocal functional has its own relaxations, and any other method is a single point on those of r²SCAN+rVV10. The gap counts a defect's level. The nearest checks against measurements follow. The HSE06 gap, against AlScN, AlBN, AlYN and ZnMgO films: 12% off on 13 values (mark 10%); the changes are 39% off; 7 of 8 go the right way. This missed our marks."], "members": [{"member": "B", "r²SCAN+rVV10": 4.61, "r²SCAN": 4.62, "PBEsol": 3.89, "LDA": 4.14, "HSE06": 5.41}, {"member": "In", "r²SCAN+rVV10": 4.11, "r²SCAN": 4.13, "PBEsol": 3.46, "LDA": 3.69, "HSE06": 4.92}, {"member": "Ga", "r²SCAN+rVV10": 4.45, "r²SCAN": 4.47, "PBEsol": 3.75, "LDA": 4.01, "HSE06": 5.25}], "agreement": {"margin": 0.03, "all methods": {"on_each_member's_sign": {"agree": 3, "disagree": 0}, "on_each_pair's_order": {"agree": 3, "disagree": 0}}, "r²SCAN against r²SCAN+rVV10": {"on_each_member's_sign": {"agree": 3, "disagree": 0}, "on_each_pair's_order": {"agree": 3, "disagree": 0}, "mean_difference": 0.0167, "mean_absolute_difference_as_percent_of_the_mean_size": 0.4, "mean_absolute_difference_in_changes_between_members_as_percent_of_their_mean_size": 2.0}, "PBEsol against r²SCAN+rVV10": {"on_each_member's_sign": {"agree": 3, "disagree": 0}, "on_each_pair's_order": {"agree": 3, "disagree": 0}, "mean_difference": -0.69, "mean_absolute_difference_as_percent_of_the_mean_size": 15.7, "mean_absolute_difference_in_changes_between_members_as_percent_of_their_mean_size": 14.0}, "LDA against r²SCAN+rVV10": {"on_each_member's_sign": {"agree": 3, "disagree": 0}, "on_each_pair's_order": {"agree": 3, "disagree": 0}, "mean_difference": -0.443, "mean_absolute_difference_as_percent_of_the_mean_size": 10.1, "mean_absolute_difference_in_changes_between_members_as_percent_of_their_mean_size": 10.0}, "HSE06 against r²SCAN+rVV10": {"on_each_member's_sign": {"agree": 3, "disagree": 0}, "on_each_pair's_order": {"agree": 3, "disagree": 0}, "mean_difference": 0.803, "mean_absolute_difference_as_percent_of_the_mean_size": 18.3, "mean_absolute_difference_in_changes_between_members_as_percent_of_their_mean_size": 2.0}}}, {"quantity": "the barrier to uniform reversal by the layered hexagonal structure, in meV per formula unit", "methods_and_checks": ["DFT, from structures that the learned potential PET-MAD proposed. Each semilocal functional has its own relaxations, and any other method is a single point on those of r²SCAN+rVV10. A barrier is its top over the starting state, so it leaves out the larger climb from any lower structure on the way. Barriers have no measured values. The nearest checks against measurements follow, for r²SCAN+rVV10. The steepest slope of a uniform reversal's energy against its polarisation, in stress-free cells, against alloy films' coercive fields: 4.0 times as large on 9 values (mark 50%). This missed our marks. In clamped AlScN it's 6 times. Films switch by nuclei and moving walls. That slope's relative changes, against those of coercive fields: the changes are 39% off; 12 of 14 go the right way. This met our marks."], "members": [{"member": "B", "r²SCAN+rVV10": 262.0, "r²SCAN": 270.4, "PBEsol": 225.9, "LDA": 226.2, "HSE06": 259.7}, {"member": "In", "r²SCAN+rVV10": 240.3, "r²SCAN": 249.5, "PBEsol": 204.6, "LDA": 204.9, "HSE06": 237.6}, {"member": "Ga", "r²SCAN+rVV10": 237.1, "r²SCAN": 246.2, "PBEsol": 201.0, "LDA": 201.2, "HSE06": 233.6}], "agreement": {"margin": 2.0, "all methods": {"on_each_member's_sign": {"agree": 3, "disagree": 0}, "on_each_pair's_order": {"agree": 3, "disagree": 0}}, "r²SCAN against r²SCAN+rVV10": {"on_each_member's_sign": {"agree": 3, "disagree": 0}, "on_each_pair's_order": {"agree": 3, "disagree": 0}, "mean_difference": 8.9, "mean_absolute_difference_as_percent_of_the_mean_size": 3.6, "mean_absolute_difference_in_changes_between_members_as_percent_of_their_mean_size": 3.2}, "PBEsol against r²SCAN+rVV10": {"on_each_member's_sign": {"agree": 3, "disagree": 0}, "on_each_pair's_order": {"agree": 3, "disagree": 0}, "mean_difference": -36.0, "mean_absolute_difference_as_percent_of_the_mean_size": 14.6, "mean_absolute_difference_in_changes_between_members_as_percent_of_their_mean_size": 1.6}, "LDA against r²SCAN+rVV10": {"on_each_member's_sign": {"agree": 3, "disagree": 0}, "on_each_pair's_order": {"agree": 3, "disagree": 0}, "mean_difference": -35.7, "mean_absolute_difference_as_percent_of_the_mean_size": 14.5, "mean_absolute_difference_in_changes_between_members_as_percent_of_their_mean_size": 2.0}, "HSE06 against r²SCAN+rVV10": {"on_each_member's_sign": {"agree": 3, "disagree": 0}, "on_each_pair's_order": {"agree": 3, "disagree": 0}, "mean_difference": -2.83, "mean_absolute_difference_as_percent_of_the_mean_size": 1.1, "mean_absolute_difference_in_changes_between_members_as_percent_of_their_mean_size": 4.8}}}, {"quantity": "the barrier on the lowest free path found, in meV per formula unit", "methods_and_checks": ["DFT, from structures that the learned potential PET-MAD proposed. Each semilocal functional has its own relaxations, and any other method is a single point on those of r²SCAN+rVV10. A barrier is its top over the starting state, so it leaves out the larger climb from any lower structure on the way. On a free path the rows of atoms needn't reverse in step, so its barrier depends on the cell's size. The main method is r²SCAN+rVV10. The other methods have only the saddle that is highest in the main one. Barriers have no measured values. The nearest checks against measurements follow, for r²SCAN+rVV10. The steepest slope of a uniform reversal's energy against its polarisation, in stress-free cells, against alloy films' coercive fields: 4.0 times as large on 9 values (mark 50%). This missed our marks. In clamped AlScN it's 6 times. Films switch by nuclei and moving walls. That slope's relative changes, against those of coercive fields: the changes are 39% off; 12 of 14 go the right way. This met our marks."], "members": [{"member": "B", "r²SCAN+rVV10": 75.0, "r²SCAN": 71.3, "PBEsol": 75.7, "LDA": 79.2, "HSE06": 72.3}, {"member": "In", "r²SCAN+rVV10": 81.9, "r²SCAN": 78.6, "PBEsol": 80.0, "LDA": 83.0, "HSE06": 78.6}, {"member": "Ga", "r²SCAN+rVV10": 86.1, "r²SCAN": 82.7, "PBEsol": 83.9, "LDA": 87.2, "HSE06": 82.6}], "agreement": {"margin": 2.0, "all methods": {"on_each_member's_sign": {"agree": 3, "disagree": 0}, "on_each_pair's_order": {"agree": 3, "disagree": 0}}, "r²SCAN against r²SCAN+rVV10": {"on_each_member's_sign": {"agree": 3, "disagree": 0}, "on_each_pair's_order": {"agree": 3, "disagree": 0}, "mean_difference": -3.47, "mean_absolute_difference_as_percent_of_the_mean_size": 4.3, "mean_absolute_difference_in_changes_between_members_as_percent_of_their_mean_size": 3.6}, "PBEsol against r²SCAN+rVV10": {"on_each_member's_sign": {"agree": 3, "disagree": 0}, "on_each_pair's_order": {"agree": 3, "disagree": 0}, "mean_difference": -1.13, "mean_absolute_difference_as_percent_of_the_mean_size": 2.0, "mean_absolute_difference_in_changes_between_members_as_percent_of_their_mean_size": 26.1}, "LDA against r²SCAN+rVV10": {"on_each_member's_sign": {"agree": 3, "disagree": 0}, "on_each_pair's_order": {"agree": 3, "disagree": 0}, "mean_difference": 2.13, "mean_absolute_difference_as_percent_of_the_mean_size": 2.6, "mean_absolute_difference_in_changes_between_members_as_percent_of_their_mean_size": 27.9}, "HSE06 against r²SCAN+rVV10": {"on_each_member's_sign": {"agree": 3, "disagree": 0}, "on_each_pair's_order": {"agree": 3, "disagree": 0}, "mean_difference": -3.17, "mean_absolute_difference_as_percent_of_the_mean_size": 3.9, "mean_absolute_difference_in_changes_between_members_as_percent_of_their_mean_size": 7.2}}}, {"quantity": "the polarisation that reverses by the layered hexagonal structure, in μC/cm²", "methods_and_checks": ["DFT, from structures that the learned potential PET-MAD proposed. Each semilocal functional has its own relaxations, and any other method is a single point on those of r²SCAN+rVV10. The nearest checks against measurements follow, for r²SCAN+rVV10. The polarisation, against the remanent one of AlScN, AlBN, AlYN, AlGdN, GaScN and ZnMgO films: 7% off on 15 values (mark 10%); the changes are 37% off; 6 of 6 go the right way. This met our marks."], "members": [{"member": "B", "r²SCAN+rVV10": 134.2, "r²SCAN": 133.9, "PBEsol": 133.0, "LDA": 135.1}, {"member": "In", "r²SCAN+rVV10": 129.8, "r²SCAN": 129.6, "PBEsol": 128.9, "LDA": 130.9}, {"member": "Ga", "r²SCAN+rVV10": 131.4, "r²SCAN": 131.2, "PBEsol": 130.3, "LDA": 132.4}], "agreement": {"margin": 0.3, "all methods": {"on_each_member's_sign": {"agree": 3, "disagree": 0}, "on_each_pair's_order": {"agree": 3, "disagree": 0}}, "r²SCAN against r²SCAN+rVV10": {"on_each_member's_sign": {"agree": 3, "disagree": 0}, "on_each_pair's_order": {"agree": 3, "disagree": 0}, "mean_difference": -0.233, "mean_absolute_difference_as_percent_of_the_mean_size": 0.2, "mean_absolute_difference_in_changes_between_members_as_percent_of_their_mean_size": 2.3}, "PBEsol against r²SCAN+rVV10": {"on_each_member's_sign": {"agree": 3, "disagree": 0}, "on_each_pair's_order": {"agree": 3, "disagree": 0}, "mean_difference": -1.07, "mean_absolute_difference_as_percent_of_the_mean_size": 0.8, "mean_absolute_difference_in_changes_between_members_as_percent_of_their_mean_size": 6.8}, "LDA against r²SCAN+rVV10": {"on_each_member's_sign": {"agree": 3, "disagree": 0}, "on_each_pair's_order": {"agree": 3, "disagree": 0}, "mean_difference": 1.0, "mean_absolute_difference_as_percent_of_the_mean_size": 0.8, "mean_absolute_difference_in_changes_between_members_as_percent_of_their_mean_size": 4.5}}}]}